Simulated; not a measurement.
{"formula": "K2U2O7", "space_group": "Imma", "property": "relaxed structure and formation energy", "method": {"name": "r²SCAN", "program": "dft", "known_error": "On compounds of Pa to Cm in our tests, with or without rVV10, it missed over 50 measured formation enthalpies by 0.07 to 0.08 eV per atom and 147 volumes by 2.2% on average. Its competing phases and elements may have used any of our builds. Put on one zero, their energies agreed within 0.13 meV per atom in nine of ten, but about one magnetic run in fifty ended in another state."}, "notes": ["A learned potential took the relaxation's first steps, and DFT finished it. No distortion of lower symmetry was looked for, except any that an order of spins or orbitals brings, so the crystal may be unstable against one.", "The values with spin–orbit coupling rest on a further run, with no atom moved. All the others leave it out. With Pa to Cm we haven't tested the coupling's effect on the formation energy against measurement, and it can differ much between functionals and between programs.", "The hull is built from a list of measured and predicted phases of these elements, in the same method. Most of those were relaxed by a learned potential and then loosely by DFT, which in a few left the potential's cell as it was.", "In our tests the cohesive energies of Th to Cm missed by up to 1 eV per atom.", "A label such as K1 counts that element's sites, in the structure's order.", "The formation energy is relative to bcc K, α-U and O₂ molecules.", "Uranium has no stable isotope, so this crystal is radioactive.", "Where empty 5f levels set the gap, that in r²SCAN can be far narrower than a hybrid functional's, and we haven't tested it against measurement.", "With spin–orbit coupling a gap in r²SCAN is usually too narrow, so it needn't be nearer the real one than the gap without."], "structure": {"cell": {"a": 8.126, "b": 11.169, "c": 8.22}, "sites": [["K", "4a", 0, 0, 0], ["K", "4c", 0.25, 0.25, 0.25], ["U", "4b", 0, 0, 0.5], ["U", "4d", 0.25, 0.25, 0.75], ["O", "4e", 0, 0.25, 0.8292], ["O", "8h", 0, 0.0808, 0.3012], ["O", "16j", 0.2013, 0.1214, 0.5783]], "relaxed_in": "r²SCAN", "before_relaxation": {"source": "a guess, made by putting other elements into another crystal's structure, and relaxing or resizing it with learned potentials", "space_group": "Imma", "cell": {"a": 8.089, "b": 11.163, "c": 8.252}, "sites": [["K", "4a", 0, 0, 0], ["K", "4c", 0.25, 0.25, 0.25], ["U", "4b", 0, 0, 0.5], ["U", "4d", 0.25, 0.25, 0.75], ["O", "4e", 0, 0.25, 0.831], ["O", "8h", 0, 0.081, 0.3005], ["O", "16j", 0.1995, 0.1217, 0.579]]}}, "values": {"formation_energy_eV_per_atom": -3.077, "energy_above_hull_meV_per_atom": 0, "cohesive_energy_eV_per_atom": 6.03, "band_gap_eV": 2.13, "gap_is_direct": true, "least_direct_gap_eV": 2.13, "density_g_per_cm3": 5.93, "volume_Å3_per_atom": 16.96, "magnetic_order": "none", "formation_energy_with_spin_orbit_eV_per_atom": -3.117, "band_gap_with_spin_orbit_eV": 1.74, "least_direct_gap_with_spin_orbit_eV": 1.74, "dimensions_of_bonding": 3, "is_polar": false, "nearest_neighbours_Å": {"U–O": 1.87, "K–O": 2.64}, "neighbours": {"K1": "8 O (2 at 2.64, 4 at 2.85 and 2 at 3.13 Å) [KO₈ hexagonal bipyramid]", "K2": "8 O (4 at 2.81 and 4 at 3.08 Å)", "U1": "6 O (2 at 1.87 and 4 at 2.22 Å, the nearest two 180° apart) [UO₆ octahedron, uneven bonds, angles 85 to 95°]", "U2": "6 O (4 at 2.05 and 2 at 2.13 Å) [UO₆ octahedron]", "O1 and O3": "2 U at 2.05 to 2.22 Å (140 to 144° apart) and 2 K at 2.85 to 3.13 Å", "O2": "1 U at 1.87 Å and 3 K (1 at 2.64 and 2 at 2.81 Å)"}, "lowest_mixture_of_other_formulas": [{"formula": "K2UO4", "space_group": "I4/mmm", "share_of_atoms": 0.53, "formation_energy_eV_per_atom": -2.853, "structure_is_from": "the Materials Project"}, {"formula": "K2U7O22", "space_group": "Pbam", "share_of_atoms": 0.47, "formation_energy_eV_per_atom": -3.173, "structure_is_from": "the Materials Project"}], "energy_above_that_mixture_meV_per_atom": -73}, "measured": ["Measured on K2U2O7 (R-3m): formation enthalpy -3250.5 kJ/mol (298.15 K, solution calorimetry).", "Measured on K2U2O7 (P21): volume 15.93 Å³/atom (diffraction)."], "notes_on_the_results": {"notes": ["Through its 6 O, U1 shares corners with 4 U (U–O–U 140°). Through its 6 O, U2 shares corners with 6 U (U–O–U 140 to 144°). That count leaves out K.", "Another structure of this formula, a measured one (COD 1530680) in space group P2_1, lies 2 meV per atom above the crystal, which counts as a tie, and has nearly the same volume.", "The relaxed crystal is itself among the listed phases, one built by analogy with a form of K₂Np₂O₇.", "No moments survive from a start with parallel spins.", "The band gap is direct, at Γ."]}, "run_times": {"relaxation_and_ground_state": ["The learned potential PET-OMat, first guess at the structure, which DFT may not use (22 atoms): 6 s on 4 vCPUs (Intel Xeon).", "r²SCAN single point, 2 runs (22 atoms): 9 s (16 k-points) and 22 s (3×3×3 k-mesh, spin-polarised) on 4 vCPUs (Intel Xeon).", "r²SCAN single point (22 atoms, 5×5×5 k-mesh): 16 s on 16 vCPUs (Intel Xeon).", "r²SCAN relaxation (22 atoms, 3×3×3 k-mesh, 6 steps): 29 s on 16 vCPUs (Intel Xeon).", "r²SCAN single point with band energies (22 atoms, 3×3×3 k-mesh, bands at 55 k-points): 16 s on 16 vCPUs (Intel Xeon).", "r²SCAN single point with band energies, 2 runs (22 atoms, 3×3×3 k-mesh): 41 s (bands at 15 k-points) and 55 s (bands at 20 k-points) on 4 vCPUs (Intel Xeon).", "r²SCAN+SOC single point with band energies, 2 runs (22 atoms, 16 k-points): 14 s (with a search for the band edges over many further k-points) and 22 s (bands at 10 k-points) on 16 vCPUs.", "Together these used 35 vCPU-minutes."]}}